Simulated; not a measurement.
{"formula": "Y2Pt3Al4Ge", "space_group": "P-4m2", "property": "optical response and colour of a metal", "method": {"name": "r²SCAN", "program": "dft", "known_error": "In our tests on 21 metals, its reflectance near 633 nm missed the measured one by 4 percentage points in the median, but by 19 to 28 in copper, TiN and AuAl₂, and in an earlier test by 38 in VN."}, "notes": ["The spectrum is that of independent particles, without local fields or spin–orbit coupling. The free electrons' damping isn't calculated, but taken as 0.1 eV. The transitions between bands are smeared by 0.1 eV, and their lifetimes, which would smooth peaks and dips, are left out.", "A reflectance is a flat surface's at normal incidence, and the colour is that of its mirror reflection in daylight. They and ε are means over polarisations. The film is free-standing and has that mean ε, and the sunlight is AM1.5G. The sphere is far smaller than the wavelength, and a value for a range is a mean over photon energy. The dip is the lowest clear local minimum from 390 to 750 nm, and its place is only rough.", "The lowest plasmon is taken as the first energy at which ε₁ rises through zero with an ε₂ under 2, or under 5 if that zero is sharp. The strongest peak of energy loss can lie far higher. Over 8 eV ε₁ often grazes zero, so the plasmon can be many eV wide, and another zero could have counted. Its energy hasn't been tested against measurement."], "values": {"unscreened_plasma_energy_of_free_electrons_eV": 4.8, "least_unscreened_plasma_energy_over_polarisations_eV": 2.77, "polarisation_of_plasmon_and_onset": "across c", "lowest_plasmon_eV": 16.32, "interband_onset_eV": null, "reflectance_percent": {"450 nm": 48, "550 nm": 57, "633 nm": 61, "650 nm": 61}, "permittivity_at_633_nm": {"ε1": -4.9, "ε2": 17}, "dip_in_reflectance": {"wavelength_nm": 740, "reflectance_percent": 58}, "interband_ε2": {"0.5 eV": 61, "0.75 eV": 45, "1 eV": 41, "1.25 eV": 23, "1.5 eV": 17, "2 eV": 17, "3 eV": 10, "5 eV": 8.7}, "plasmonic_quality_−ε1/ε2_at_633_nm": 0.29, "colour_CIELAB": {"L*": 80, "a*": 0, "b*": 9, "C*": 9}, "sunlight_absorbed_by_an_opaque_piece_percent": 37, "daylight_through_a_10_nm_film_percent": 28, "width_of_hyperbolic_range_eV": 0.0, "absorption_of_a_small_sphere_in_water_um2_per_um3": {"400 to 700 nm": 21, "700 to 1350 nm": 5.4}, "mean_interband_ε2_from_800_to_2500_nm": 36}, "structure": {"cell": {"a": 4.209, "c": 10.432}, "sites": [["Y", "2g", 0, 0.5, 0.2512], ["Pt", "1a", 0, 0, 0], ["Pt", "2g", 0, 0.5, 0.6318], ["Al", "1c", 0.5, 0.5, 0.5], ["Al", "1d", 0, 0, 0.5], ["Al", "2g", 0, 0.5, 0.8622], ["Ge", "1b", 0.5, 0.5, 0]], "relaxed_in": "r²SCAN", "starting_structure": "a calculated one from the Alexandria database"}, "ground_state": {"method": "r²SCAN", "program": "dft", "energy_above_hull_meV_per_atom": 85, "magnetic_order": "none"}, "notes_on_the_results": {"notes": ["The free electrons' plasma energy is 4.80 eV (5.5 across c and 2.8 along c). The plasmon is given for light polarised across c, where the crystal conducts best. That polarisation's ε₁ first rises through zero at 4.11 eV, but with an ε₂ of 8.0 that is too damped to count as a plasmon. The lowest zero that is sharp, or has little loss, is the plasmon at 16.32 eV.", "For light polarised across c, the ε₂ of the transitions between bands is already over 1 at 0.3 eV, the lowest energy that is looked at, so no onset is given. A clear window, in which it stays under 1 just above the plasmon, is looked for only where the plasmon lies under 5 eV.", "At 633 nm, by axis, ε is −9.0 + 13i across c and 3.3 + 23i along c. Depending on the polarisation, it reflects 64% across c and 54% along c, a contrast of 10 points.", "The absorption of a small sphere of it in water has no strong, clear peak between 0.5 and 5 eV, but rises to 57 μm² per μm³ by 5 eV. The sphere's plasmon needs ε₁ near −3.5 and a small ε₂.", "From 3.14 eV to 4.10 eV, ε₁ is negative for one polarisation and positive for another, and that is the widest of several such stretches. But to count as hyperbolic it has to be larger in size than ε₂ in both, and no such range is 0.05 eV wide. Within that stretch it comes nearest at 3.55 eV, where ε is −1.0 + 9.4i across c and 1.2 + 11i along c."]}, "run_times": {"this_property": ["r²SCAN single point with independent-particle optics (10 atoms, 300 k-points, 75-point k-mesh for the optics, 134 bands, k·p interpolation between the k-points): 62 s on 4 vCPUs (AMD EPYC)."]}}